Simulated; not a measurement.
{"formula": "BaSrAuAs", "space_group": "F-43m", "property": "surface energy and band edges", "of": {"face": "(1 1 1)", "terminations": ["Au, with Ba at 1.12 Å beneath it as cut", "Sr, with As at 1.12 Å beneath it as cut"]}, "method": {"name": "r²SCAN+rVV10 on a slab", "program": "dft"}, "notes": ["The cut breaks 11.5 Sr–Au (3.36 Å), 3.8 Ba–As (3.36 Å), 3.8 Ba–Au (3.36 Å) and 3.8 Sr–As (3.36 Å) bonds per nm², besides 11.5 Ba–Sr (3.88 Å) contacts, for the two new faces together.", "The slab's two sides differ, so its energy and stress are their means, and any pair of numbers is in the order of the terminations.", "The slab is bare and stoichiometric. A learned potential (PET-OMat) chose its cut.", "The values leave out spin–orbit coupling."], "caution": "Some of these results are doubtful; see the notes after them.", "values": {"mean_surface_energy_J_per_m2": null, "ionisation_energy_eV": null, "electron_affinity_eV": null}, "structure": {"cell": {"a": 7.752}, "sites": [["Ba", "4a", 0, 0, 0], ["Sr", "4b", 0.5, 0.5, 0.5], ["Au", "4c", 0.25, 0.25, 0.25], ["As", "4d", 0.75, 0.75, 0.75]], "relaxed_in": "r²SCAN+rVV10", "starting_structure": "a calculated one from the Alexandria database", "slab": {"atoms": 20, "thickness_A": 22.4, "surface_cell": {"a": 5.48, "b": 5.48, "gamma": 120.0}}}, "ground_state": {"method": "r²SCAN+rVV10", "program": "dft", "energy_above_hull_meV_per_atom": 44, "magnetic_order": "none"}, "notes_on_the_results": {"notes": ["As cut, the slab seems to have an electric field inside, from a polar cut or from charge that passes between its sides, and it wasn't relaxed. Another termination of this face needn't have one. Such a field tilts a slab's levels, and makes its energy depend on its thickness. So its figures are unreliable, and none is given as a value.", "The remaining notes are on the crystal's structure and ground state.", "At its size, the gap in r²SCAN+rVV10 is typically 20 to 40% too narrow, by our tests, and can be under half the real one."], "on_the_method": {"known_error": "None applies, since it gives no value."}}, "run_times": {"this_property": ["The learned potential PET-OMat, first guess at the structure, which DFT may not use (4 atoms): 11 s on 4 vCPUs (Intel Xeon).", "The learned potential PET-OMat, screening and relaxations of candidate slabs, 3 runs (at most 128 atoms): from 24 s (1 face) to 98 s (9 faces) on 16 vCPUs, summing to 2.8 min.", "r²SCAN+rVV10 relaxation in a fixed cell, 6 runs (cell with vacuum): from 22 s (32 atoms, 15 k-points, 4 steps) to 2.1 min (80 atoms, 6 k-points, 4 steps) on 16 vCPUs, summing to 5.7 min.", "r²SCAN+rVV10 single point, 15 runs: from 11 s (8 atoms, 171 k-points) to 2.0 min (40 atoms, 50 k-points, cell with vacuum) on 16 vCPUs, summing to 12 min.", "r²SCAN+rVV10 single point, 7 runs: from 10 s (4 atoms, 288 k-points) to 30 s (4 atoms, 1,500 k-points) on 4 vCPUs (AMD EPYC), summing to 2.3 min.", "r²SCAN+rVV10 single point with band energies, 3 runs (cell with vacuum): from 60 s (32 atoms, 24 k-points, bands at 22 k-points) to 4.7 min (80 atoms, 9 k-points, bands at 14 k-points) on 16 vCPUs, summing to 7.0 min.", "r²SCAN+rVV10 single point with band energies, 2 runs (4 atoms, bands at 1 k-point): 5 s (5×5×5 k-mesh) and 6 s (6×6×6 k-mesh) on 4 vCPUs (AMD EPYC).", "HSE06 single point with band energies (4 atoms, 5×5×5 k-mesh, bands at 3 k-points): 20 s on 16 vCPUs (AMD EPYC).", "HSE06 single point, 3 runs (cell with vacuum): from 41 s (24 atoms, 9 k-points) to 4.2 min (56 atoms, 4 k-points) on 16 vCPUs, summing to 7.5 min.", "Together these used 9.6 vCPU-hours.", "These runs were for 5 cuts of its faces together."]}}